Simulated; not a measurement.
{"material": "amorphous Sc₀.₇Tm₀.₃O₀.₉₁N₀.₃₉ on GaN", "family": "amorphous insulators on GaN and silicon carbide", "design": {"channel": "GaN", "host": "Sc", "guest": "Tm", "share": 0.3, "nitrogen": 0.3}, "what": "one periodic stack of amorphous Sc₀.₇Tm₀.₃O₀.₉₁N₀.₃₉ and GaN(0001), with two interfaces", "formula": "Ga120Sc35Tm15H18N142O51", "method": "Quenched from the melt with the learned potential PET-MAD, and partly relaxed in r²SCAN (our DFT code) with the channel's inner planes held. The barriers use this stack's line-up, HSE06 edges for the channel, and dielectric-dependent PBE0 edges for the vibrating glass. The channel is two mirrored halves, whose backs are capped with hydrogen and face each other across a gap.", "check_against_measurements": {"summary": "Barriers for holes were compared with 18 photoemission values from three groups, mostly of simple oxides on GaN. A change of insulator within one group's values was 0.63 eV off, against 1.03 eV for predicting no change, but among the metal oxides alone it was hardly better than predicting no change. Barriers for electrons failed the same check (1.6 eV off, no better than no change), and oxynitrides, the interface's own dipole and the other properties are unchecked.", "properties": {"barrier for holes": {"bar": "missed, with an error in a change of 0.63 eV, where 0.5 was allowed and predicting no change gives 1.03", "least_change_taken_as_resolved": "0.65 eV"}}, "failed": {"barrier for electrons": "an error in a change of 1.63 eV, against a bar of 0.50 and 1.60 for predicting no change"}}, "known_limit": "Against 12 measured cases on GaN and SiC, ten of this method's conduction edges were within about 0.8 eV, as often high as low. MgO's was about 3 eV too low, and that of an oxide of Al and Ti 1.5 eV too high. So a change in the barrier for electrons between insulators was no better than predicting none. Where our DFT code holds a lanthanide's 4f shell in the core, it uses pslibrary's PAW files with an added f projector. That projector was set by agreement with VASP, so a repeat in VASP isn't wholly independent.", "caveats": ["The learned potential treated Tm as Lu. DFT has Tm with its 4f shell in the core, so the edges leave out any 4f levels.", "By our own rule, a cell is partly crystallised if its cations' strongest Bragg peak is over half a perfect crystal's. Glassy ones have 0.15 to 0.4 of it, and some lie between.", "The hybrid's gaps of these glasses can miss those of real films by about 2 eV either way. Silica's is 9.9 eV against a measured 8.9 (Afanas'ev and Stesmans, 2000), and MgO's barriers on GaN are 2.3 eV for holes and 0.1 for electrons, against a measured 1.2 and 2.8 (Supardan and colleagues, 2019)."], "quench_ps": 13.8, "partly_crystallised": false, "strongest_bragg_peak_of_the_cations": 0.212, "barriers_ev": {"electrons": 1.377, "holes": -0.696}, "r2scan_gap_at_one_k_point_ev": 1.316, "largest_force_left_ev_angstrom": 0.038, "structure_from_learned_potential": {"lattice_angstrom": [[9.567, 5.524, 0.0], [-9.567, 5.524, 0.0], [0.0, 0.0, 47.232]], "sites_fractional": [["Ga", 0.9905, 0.4965, 0.5942], ["Ga", 0.1555, 0.8287, 0.5973], ["Ga", 0.9943, 0.9977, 0.5936], ["Ga", 0.1616, 0.3333, 0.5946], ["Ga", 0.3266, 0.6652, 0.5941], ["Ga", 0.3293, 0.1647, 0.5864], ["Ga", 0.4938, 0.5004, 0.5922], ["Ga", 0.6591, 0.8269, 0.5957], ["Ga", 0.4925, 0.9948, 0.5959], ["Ga", 0.6627, 0.3276, 0.5931], ["Ga", 0.8253, 0.6634, 0.5946], ["Ga", 0.8269, 0.1616, 0.595], ["N", 0.1594, 0.6653, 0.5816], ["N", 0.3252, 0.9943, 0.5818], ["N", 0.1624, 0.1666, 0.5807], ["N", 0.3254, 0.4983, 0.5803], ["N", 0.4937, 0.8302, 0.5809], ["N", 0.4966, 0.3318, 0.5798], ["N", 0.6612, 0.665, 0.5794], ["N", 0.8269, 0.9964, 0.5808], ["N", 0.6594, 0.1593, 0.5809], ["N", 0.8268, 0.4969, 0.58], ["N", 0.9957, 0.8316, 0.5809], ["N", 0.993, 0.3298, 0.5811], ["Ga", 0.1657, 0.6665, 0.5397], ["Ga", 0.3325, 0.9966, 0.5388], ["Ga", 0.1642, 0.1668, 0.5382], ["Ga", 0.3322, 0.5002, 0.5389], ["Ga", 0.4999, 0.8327, 0.5395], ["Ga", 0.5018, 0.3351, 0.5379], ["Ga", 0.667, 0.6676, 0.5388], ["Ga", 0.8317, 0.9992, 0.5394], ["Ga", 0.666, 0.1652, 0.5394], ["Ga", 0.8331, 0.5003, 0.5389], ["Ga", 0.9998, 0.8328, 0.5395], ["Ga", 0.9985, 0.3328, 0.5394], ["N", 0.0, 0.5, 0.5255], ["N", 0.1667, 0.8333, 0.5255], ["N", 0.0, 0.0, 0.5255], ["N", 0.1667, 0.3333, 0.5255], ["N", 0.3333, 0.6667, 0.5255], ["N", 0.3333, 0.1667, 0.5255], ["N", 0.5, 0.5, 0.5255], ["N", 0.6667, 0.8333, 0.5255], ["N", 0.5, 0.0, 0.5255], ["N", 0.6667, 0.3333, 0.5255], ["N", 0.8333, 0.6667, 0.5255], ["N", 0.8333, 0.1667, 0.5255], ["Ga", 0.0, 0.5, 0.4841], ["Ga", 0.1667, 0.8333, 0.4841], ["Ga", 0.0, 0.0, 0.4841], ["Ga", 0.1667, 0.3333, 0.4841], ["Ga", 0.3333, 0.6667, 0.4841], ["Ga", 0.3333, 0.1667, 0.4841], ["Ga", 0.5, 0.5, 0.4841], ["Ga", 0.6667, 0.8333, 0.4841], ["Ga", 0.5, 0.0, 0.4841], ["Ga", 0.6667, 0.3333, 0.4841], ["Ga", 0.8333, 0.6667, 0.4841], ["Ga", 0.8333, 0.1667, 0.4841], ["N", 0.1667, 0.6667, 0.4705], ["N", 0.3333, 1.0, 0.4705], ["N", 0.1667, 0.1667, 0.4705], ["N", 0.3333, 0.5, 0.4705], ["N", 0.5, 0.8333, 0.4705], ["N", 0.5, 0.3333, 0.4705], ["N", 0.6667, 0.6667, 0.4705], ["N", 0.8333, 1.0, 0.4705], ["N", 0.6667, 0.1667, 0.4705], ["N", 0.8333, 0.5, 0.4705], ["N", 0.0, 0.8333, 0.4705], ["N", 1.0, 0.3333, 0.4705], ["Ga", 0.1667, 0.6667, 0.4291], ["Ga", 0.3333, 1.0, 0.4291], ["Ga", 0.1667, 0.1667, 0.4291], ["Ga", 0.3333, 0.5, 0.4291], ["Ga", 0.5, 0.8333, 0.4291], ["Ga", 0.5, 0.3333, 0.4291], ["Ga", 0.6667, 0.6667, 0.4291], ["Ga", 0.8333, 1.0, 0.4291], ["Ga", 0.6667, 0.1667, 0.4291], ["Ga", 0.8333, 0.5, 0.4291], ["Ga", 0.0, 0.8333, 0.4291], ["Ga", 1.0, 0.3333, 0.4291], ["N", 0.0, 0.5, 0.4155], ["N", 0.1667, 0.8333, 0.4155], ["N", 0.0, 0.0, 0.4155], ["N", 0.1667, 0.3333, 0.4155], ["N", 0.3333, 0.6667, 0.4155], ["N", 0.3333, 0.1667, 0.4155], ["N", 0.5, 0.5, 0.4155], ["N", 0.6667, 0.8333, 0.4155], ["N", 0.5, 0.0, 0.4155], ["N", 0.6667, 0.3333, 0.4155], ["N", 0.8333, 0.6667, 0.4155], ["N", 0.8333, 0.1667, 0.4155], ["Ga", 0.0, 0.5, 0.3741], ["Ga", 0.1667, 0.8333, 0.3741], ["Ga", 0.0, 0.0, 0.3741], ["Ga", 0.1667, 0.3333, 0.3741], ["Ga", 0.3333, 0.6667, 0.3741], ["Ga", 0.3333, 0.1667, 0.3741], ["Ga", 0.5, 0.5, 0.3741], ["Ga", 0.6667, 0.8333, 0.3741], ["Ga", 0.5, 0.0, 0.3741], ["Ga", 0.6667, 0.3333, 0.3741], ["Ga", 0.8333, 0.6667, 0.3741], ["Ga", 0.8333, 0.1667, 0.3741], ["N", 0.1667, 0.6667, 0.3605], ["N", 0.3333, 1.0, 0.3605], ["N", 0.1667, 0.1667, 0.3605], ["N", 0.3333, 0.5, 0.3605], ["N", 0.5, 0.8333, 0.3605], ["N", 0.5, 0.3333, 0.3605], ["N", 0.6667, 0.6667, 0.3605], ["N", 0.8333, 1.0, 0.3605], ["N", 0.6667, 0.1667, 0.3605], ["N", 0.8333, 0.5, 0.3605], ["N", 0.0, 0.8333, 0.3605], ["N", 1.0, 0.3333, 0.3605], ["H", 0.3333, 1.0, 0.3389], ["H", 0.1667, 0.1667, 0.3389], ["H", 0.3333, 0.5, 0.3389], ["H", 0.5, 0.8333, 0.3389], ["H", 0.6667, 0.6667, 0.3389], ["H", 0.6667, 0.1667, 0.3389], ["H", 0.8333, 0.5, 0.3389], ["H", 0.0, 0.8333, 0.3389], ["H", 1.0, 0.3333, 0.3389], ["Ga", 0.0038, 0.5053, 0.9999], ["Ga", 0.1778, 0.8439, 0.0005], ["Ga", 0.0088, 0.0028, 0.9941], ["Ga", 0.1668, 0.3323, 0.0064], ["Ga", 0.3339, 0.6706, 0.001], ["Ga", 0.3477, 0.1749, 0.9993], ["Ga", 0.5038, 0.5059, 0.9987], ["Ga", 0.6698, 0.8391, 0.0068], ["Ga", 0.5251, 0.0097, 0.9987], ["Ga", 0.6729, 0.3381, 0.9997], ["Ga", 0.8412, 0.673, 1.0], ["Ga", 0.8152, 0.1582, 0.9994], ["N", 0.1689, 0.6715, 0.0141], ["N", 0.3506, 0.008, 0.0124], ["N", 0.1722, 0.1665, 0.0123], ["N", 0.3336, 0.502, 0.0136], ["N", 0.5011, 0.8345, 0.0148], ["N", 0.5082, 0.3434, 0.0131], ["N", 0.6708, 0.671, 0.0135], ["N", 0.8433, 0.0042, 0.0127], ["N", 0.67, 0.1781, 0.0167], ["N", 0.8379, 0.5049, 0.0137], ["N", 0.0079, 0.842, 0.0127], ["N", 0.9949, 0.329, 0.0112], ["Ga", 0.1665, 0.6676, 0.0552], ["Ga", 0.3365, 0.0014, 0.0543], ["Ga", 0.167, 0.1639, 0.0549], ["Ga", 0.3352, 0.5017, 0.0556], ["Ga", 0.4988, 0.8341, 0.0561], ["Ga", 0.5016, 0.3343, 0.0546], ["Ga", 0.6673, 0.6656, 0.0555], ["Ga", 0.8372, 0.0024, 0.0551], ["Ga", 0.6664, 0.168, 0.0564], ["Ga", 0.8332, 0.5, 0.0549], ["Ga", 0.0011, 0.8349, 0.0542], ["Ga", 0.9973, 0.3328, 0.055], ["N", 0.0, 0.5, 0.0685], ["N", 0.1667, 0.8333, 0.0685], ["N", 0.0, 0.0, 0.0685], ["N", 0.1667, 0.3333, 0.0685], ["N", 0.3333, 0.6667, 0.0685], ["N", 0.3333, 0.1667, 0.0685], ["N", 0.5, 0.5, 0.0685], ["N", 0.6667, 0.8333, 0.0685], ["N", 0.5, 0.0, 0.0685], ["N", 0.6667, 0.3333, 0.0685], ["N", 0.8333, 0.6667, 0.0685], ["N", 0.8333, 0.1667, 0.0685], ["Ga", 0.0, 0.5, 0.11], ["Ga", 0.1667, 0.8333, 0.11], ["Ga", 0.0, 0.0, 0.11], ["Ga", 0.1667, 0.3333, 0.11], ["Ga", 0.3333, 0.6667, 0.11], ["Ga", 0.3333, 0.1667, 0.11], ["Ga", 0.5, 0.5, 0.11], ["Ga", 0.6667, 0.8333, 0.11], ["Ga", 0.5, 0.0, 0.11], ["Ga", 0.6667, 0.3333, 0.11], ["Ga", 0.8333, 0.6667, 0.11], ["Ga", 0.8333, 0.1667, 0.11], ["N", 0.1667, 0.6667, 0.1235], ["N", 0.3333, 1.0, 0.1235], ["N", 0.1667, 0.1667, 0.1235], ["N", 0.3333, 0.5, 0.1235], ["N", 0.5, 0.8333, 0.1235], ["N", 0.5, 0.3333, 0.1235], ["N", 0.6667, 0.6667, 0.1235], ["N", 0.8333, 1.0, 0.1235], ["N", 0.6667, 0.1667, 0.1235], ["N", 0.8333, 0.5, 0.1235], ["N", 0.0, 0.8333, 0.1235], ["N", 1.0, 0.3333, 0.1235], ["Ga", 0.1667, 0.6667, 0.165], ["Ga", 0.3333, 1.0, 0.165], ["Ga", 0.1667, 0.1667, 0.165], ["Ga", 0.3333, 0.5, 0.165], ["Ga", 0.5, 0.8333, 0.165], ["Ga", 0.5, 0.3333, 0.165], ["Ga", 0.6667, 0.6667, 0.165], ["Ga", 0.8333, 1.0, 0.165], ["Ga", 0.6667, 0.1667, 0.165], ["Ga", 0.8333, 0.5, 0.165], ["Ga", 0.0, 0.8333, 0.165], ["Ga", 1.0, 0.3333, 0.165], ["N", 0.0, 0.5, 0.1785], ["N", 0.1667, 0.8333, 0.1785], ["N", 0.0, 0.0, 0.1785], ["N", 0.1667, 0.3333, 0.1785], ["N", 0.3333, 0.6667, 0.1785], ["N", 0.3333, 0.1667, 0.1785], ["N", 0.5, 0.5, 0.1785], ["N", 0.6667, 0.8333, 0.1785], ["N", 0.5, 0.0, 0.1785], ["N", 0.6667, 0.3333, 0.1785], ["N", 0.8333, 0.6667, 0.1785], ["N", 0.8333, 0.1667, 0.1785], ["Ga", 0.0, 0.5, 0.2199], ["Ga", 0.1667, 0.8333, 0.2199], ["Ga", 0.0, 0.0, 0.2199], ["Ga", 0.1667, 0.3333, 0.2199], ["Ga", 0.3333, 0.6667, 0.2199], ["Ga", 0.3333, 0.1667, 0.2199], ["Ga", 0.5, 0.5, 0.2199], ["Ga", 0.6667, 0.8333, 0.2199], ["Ga", 0.5, 0.0, 0.2199], ["Ga", 0.6667, 0.3333, 0.2199], ["Ga", 0.8333, 0.6667, 0.2199], ["Ga", 0.8333, 0.1667, 0.2199], ["N", 0.1667, 0.6667, 0.2335], ["N", 0.3333, 1.0, 0.2335], ["N", 0.1667, 0.1667, 0.2335], ["N", 0.3333, 0.5, 0.2335], ["N", 0.5, 0.8333, 0.2335], ["N", 0.5, 0.3333, 0.2335], ["N", 0.6667, 0.6667, 0.2335], ["N", 0.8333, 1.0, 0.2335], ["N", 0.6667, 0.1667, 0.2335], ["N", 0.8333, 0.5, 0.2335], ["N", 0.0, 0.8333, 0.2335], ["N", 1.0, 0.3333, 0.2335], ["H", 0.3333, 1.0, 0.2551], ["H", 0.1667, 0.1667, 0.2551], ["H", 0.3333, 0.5, 0.2551], ["H", 0.5, 0.8333, 0.2551], ["H", 0.6667, 0.6667, 0.2551], ["H", 0.6667, 0.1667, 0.2551], ["H", 0.8333, 0.5, 0.2551], ["H", 0.0, 0.8333, 0.2551], ["H", 1.0, 0.3333, 0.2551], ["O", 0.9754, 0.4166, 0.8491], ["O", 0.1466, 0.8155, 0.6371], ["Sc", 0.6994, 0.4321, 0.8798], ["O", 0.4975, 0.3831, 0.8721], ["N", 0.0525, 0.8713, 0.7401], ["Tm", 0.3891, 0.141, 0.8788], ["Sc", 0.9157, 0.6476, 0.7566], ["O", 0.5096, 0.7705, 0.8679], ["N", 0.2343, 0.6447, 0.7469], ["O", 0.7957, 0.4811, 0.6786], ["Sc", 0.8401, 0.494, 0.94], ["N", 0.4908, 0.8466, 0.6835], ["O", 0.2389, 0.9312, 0.8936], ["N", 0.8345, 0.1108, 0.9132], ["Sc", 0.4319, 0.7259, 0.7198], ["Sc", 0.6222, 0.1282, 0.8313], ["Sc", 0.4858, 0.3701, 0.8287], ["Sc", 0.6458, 0.4807, 0.6493], ["O", 0.6837, 0.8091, 0.9258], ["O", 0.9913, 0.0086, 0.6328], ["O", 0.1227, 0.6372, 0.6822], ["O", 0.2498, 0.6627, 0.9062], ["O", 0.8439, 0.0348, 0.7483], ["O", 0.8438, 0.3813, 0.902], ["O", 0.8277, 0.9957, 0.6856], ["N", 0.0352, 0.8729, 0.8268], ["Sc", 0.8078, 0.3187, 0.6589], ["N", 0.6751, 0.1946, 0.6938], ["Sc", 0.0434, 0.8252, 0.8697], ["N", 0.717, 0.4741, 0.751], ["Tm", 0.6298, 0.3694, 0.7107], ["N", 0.4817, 0.9285, 0.7423], ["Tm", 0.839, 0.1711, 0.7122], ["O", 0.977, 0.49, 0.6342], ["Sc", 0.6438, 0.9785, 0.6549], ["N", 0.3033, 0.5374, 0.692], ["Tm", 0.1523, 0.2504, 0.8278], ["O", 0.4968, 0.5198, 0.9606], ["O", 0.1247, 0.4014, 0.7975], ["Tm", 0.4714, 0.6396, 0.6585], ["O", 0.2015, 0.8708, 0.9616], ["Sc", 0.21, 0.0335, 0.938], ["O", 0.6822, 0.1275, 0.7918], ["Sc", 0.034, 0.1043, 0.904], ["Sc", 0.0802, 0.549, 0.819], ["Sc", 0.662, 0.1578, 0.9288], ["N", 0.2124, 0.3399, 0.7436], ["Tm", 0.3101, 0.219, 0.7643], ["N", 0.8329, 0.7478, 0.7785], ["O", 0.8177, 0.1574, 0.6352], ["Sc", 0.4711, 0.3647, 0.931], ["O", 0.0168, 0.5246, 0.961], ["O", 0.4097, 0.233, 0.7252], ["Tm", 0.2585, 0.8562, 0.7472], ["Sc", 0.6706, 0.9374, 0.8886], ["O", 0.5325, 0.9696, 0.9073], ["O", 0.0947, 0.1347, 0.7878], ["O", 0.4731, 0.9719, 0.6348], ["O", 0.3866, 0.4779, 0.9126], ["Sc", 0.139, 0.4854, 0.656], ["O", 0.9199, 0.3323, 0.7464], ["N", 0.8166, 0.661, 0.6342], ["O", 0.8749, 0.6185, 0.8633], ["Tm", 0.1206, 0.9597, 0.6972], ["Sc", 0.9656, 0.6509, 0.6598], ["Tm", 0.6225, 0.9169, 0.7708], ["Sc", 0.3474, 0.8276, 0.8762], ["Sc", 0.0301, 0.2456, 0.7646], ["O", 0.534, 0.4641, 0.6856], ["N", 0.2573, 0.189, 0.9076], ["N", 0.3038, 0.1755, 0.8358], ["N", 0.5977, 0.7221, 0.7415], ["O", 0.1504, 0.1552, 0.685], ["N", 0.0039, 0.0066, 0.9531], ["Tm", 0.7842, 0.3504, 0.7766], ["Sc", 0.8566, 0.6674, 0.82], ["O", 0.8372, 0.6605, 0.9617], ["O", 0.738, 0.0851, 0.8565], ["O", 0.1471, 0.331, 0.6336], ["N", 0.1743, 0.718, 0.8494], ["O", 0.2867, 0.923, 0.6983], ["Tm", 0.4568, 0.6639, 0.9316], ["Sc", 0.1238, 0.4965, 0.7152], ["O", 0.9981, 0.6789, 0.9161], ["N", 0.6508, 0.8192, 0.636], ["O", 0.3119, 0.6551, 0.6345], ["O", 0.4367, 0.4115, 0.7852], ["Sc", 0.2986, 0.3613, 0.8808], ["N", 0.9311, 0.5565, 0.7949], ["Sc", 0.8036, 0.9913, 0.9473], ["O", 0.4843, 0.7223, 0.7973], ["Sc", 0.6291, 0.594, 0.7713], ["O", 0.6388, 0.5911, 0.823], ["O", 0.919, 0.7965, 0.6861], ["O", 0.4308, 0.0035, 0.8473], ["Sc", 0.8364, 0.8421, 0.6513], ["O", 0.6978, 0.5321, 0.9155], ["O", 0.3603, 0.1933, 0.9606], ["Sc", 0.8362, 0.7416, 0.9237], ["Sc", 0.2547, 0.9728, 0.8232], ["Tm", 0.0432, 0.5673, 0.8826], ["O", 0.6573, 0.3214, 0.6322], ["Tm", 0.3115, 0.5294, 0.7733], ["Sc", 0.4944, 0.0181, 0.705], ["O", 0.6945, 0.3237, 0.9608], ["N", 0.0782, 0.2425, 0.8714], ["O", 0.6429, 0.3162, 0.8361], ["O", 0.2604, 0.9968, 0.7814], ["Sc", 0.0267, 0.9288, 0.783], ["Sc", 0.8967, 0.2484, 0.8759], ["Sc", 0.1708, 0.6987, 0.9418], ["Tm", 0.3142, 0.3458, 0.7015], ["Sc", 0.0098, 0.1692, 0.6585], ["O", 0.4862, 0.494, 0.6309], ["Sc", 0.3056, 0.8154, 0.6599], ["Sc", 0.5009, 0.6538, 0.8347], ["N", 0.9906, 0.3244, 0.6834], ["Tm", 0.8156, 0.8534, 0.7247], ["O", 0.3342, 0.6882, 0.9626], ["O", 0.3408, 0.4558, 0.8389], ["O", 0.5581, 0.2436, 0.9085], ["O", 0.9412, 0.8985, 0.8934], ["N", 0.6713, 0.0447, 0.9689]]}, "structure_after_r2scan": {"lattice_angstrom": [[9.567, 5.524, 0.0], [-9.567, 5.524, 0.0], [0.0, 0.0, 47.232]], "sites_fractional": [["Ga", 0.9912, 0.4943, 0.5946], ["Ga", 0.1558, 0.8259, 0.5976], ["Ga", 0.994, 0.9949, 0.5934], ["Ga", 0.1618, 0.3313, 0.5944], ["Ga", 0.3274, 0.663, 0.5945], ["Ga", 0.3298, 0.1635, 0.5872], ["Ga", 0.4951, 0.4984, 0.5922], ["Ga", 0.66, 0.8249, 0.5959], ["Ga", 0.4929, 0.9922, 0.5961], ["Ga", 0.6635, 0.3255, 0.593], ["Ga", 0.8257, 0.6612, 0.5948], ["Ga", 0.8272, 0.1593, 0.5949], ["N", 0.1602, 0.6631, 0.5816], ["N", 0.3256, 0.9929, 0.5819], ["N", 0.1625, 0.1644, 0.5805], ["N", 0.3264, 0.4966, 0.5802], ["N", 0.4941, 0.828, 0.5809], ["N", 0.4972, 0.3297, 0.5796], ["N", 0.662, 0.6631, 0.5793], ["N", 0.8274, 0.9947, 0.5805], ["N", 0.6594, 0.1571, 0.5807], ["N", 0.8279, 0.4951, 0.5799], ["N", 0.9964, 0.8294, 0.5808], ["N", 0.9933, 0.3282, 0.5808], ["Ga", 0.1657, 0.6662, 0.54], ["Ga", 0.3324, 0.9964, 0.5393], ["Ga", 0.1643, 0.1666, 0.5385], ["Ga", 0.3323, 0.5002, 0.5391], ["Ga", 0.4999, 0.8324, 0.5398], ["Ga", 0.5016, 0.3347, 0.5382], ["Ga", 0.6672, 0.6676, 0.539], ["Ga", 0.8316, 0.999, 0.5395], ["Ga", 0.666, 0.1648, 0.5395], ["Ga", 0.8334, 0.5003, 0.5392], ["Ga", 0.9997, 0.8322, 0.5397], ["Ga", 0.9984, 0.3328, 0.5396], ["N", 0.0, 0.5, 0.5255], ["N", 0.1667, 0.8333, 0.5255], ["N", 0.0, 0.0, 0.5255], ["N", 0.1667, 0.3333, 0.5255], ["N", 0.3333, 0.6667, 0.5255], ["N", 0.3333, 0.1667, 0.5255], ["N", 0.5, 0.5, 0.5255], ["N", 0.6667, 0.8333, 0.5255], ["N", 0.5, 0.0, 0.5255], ["N", 0.6667, 0.3333, 0.5255], ["N", 0.8333, 0.6667, 0.5255], ["N", 0.8333, 0.1667, 0.5255], ["Ga", 0.0, 0.5, 0.4841], ["Ga", 0.1667, 0.8333, 0.4841], ["Ga", 0.0, 0.0, 0.4841], ["Ga", 0.1667, 0.3333, 0.4841], ["Ga", 0.3333, 0.6667, 0.4841], ["Ga", 0.3333, 0.1667, 0.4841], ["Ga", 0.5, 0.5, 0.4841], ["Ga", 0.6667, 0.8333, 0.4841], ["Ga", 0.5, 0.0, 0.4841], ["Ga", 0.6667, 0.3333, 0.4841], ["Ga", 0.8333, 0.6667, 0.4841], ["Ga", 0.8333, 0.1667, 0.4841], ["N", 0.1667, 0.6667, 0.4705], ["N", 0.3333, 1.0, 0.4705], ["N", 0.1667, 0.1667, 0.4705], ["N", 0.3333, 0.5, 0.4705], ["N", 0.5, 0.8333, 0.4705], ["N", 0.5, 0.3333, 0.4705], ["N", 0.6667, 0.6667, 0.4705], ["N", 0.8333, 1.0, 0.4705], ["N", 0.6667, 0.1667, 0.4705], ["N", 0.8333, 0.5, 0.4705], ["N", 0.0, 0.8333, 0.4705], ["N", 1.0, 0.3333, 0.4705], ["Ga", 0.1667, 0.6667, 0.4291], ["Ga", 0.3333, 1.0, 0.4291], ["Ga", 0.1667, 0.1667, 0.4291], ["Ga", 0.3333, 0.5, 0.4291], ["Ga", 0.5, 0.8333, 0.4291], ["Ga", 0.5, 0.3333, 0.4291], ["Ga", 0.6667, 0.6667, 0.4291], ["Ga", 0.8333, 1.0, 0.4291], ["Ga", 0.6667, 0.1667, 0.4291], ["Ga", 0.8333, 0.5, 0.4291], ["Ga", 0.0, 0.8333, 0.4291], ["Ga", 1.0, 0.3333, 0.4291], ["N", 0.0, 0.5, 0.4155], ["N", 0.1667, 0.8333, 0.4155], ["N", 0.0, 0.0, 0.4155], ["N", 0.1667, 0.3333, 0.4155], ["N", 0.3333, 0.6667, 0.4155], ["N", 0.3333, 0.1667, 0.4155], ["N", 0.5, 0.5, 0.4155], ["N", 0.6667, 0.8333, 0.4155], ["N", 0.5, 0.0, 0.4155], ["N", 0.6667, 0.3333, 0.4155], ["N", 0.8333, 0.6667, 0.4155], ["N", 0.8333, 0.1667, 0.4155], ["Ga", 0.0, 0.5, 0.3741], ["Ga", 0.1667, 0.8333, 0.3741], ["Ga", 0.0, 0.0, 0.3741], ["Ga", 0.1667, 0.3333, 0.3741], ["Ga", 0.3333, 0.6667, 0.3741], ["Ga", 0.3333, 0.1667, 0.3741], ["Ga", 0.5, 0.5, 0.3741], ["Ga", 0.6667, 0.8333, 0.3741], ["Ga", 0.5, 0.0, 0.3741], ["Ga", 0.6667, 0.3333, 0.3741], ["Ga", 0.8333, 0.6667, 0.3741], ["Ga", 0.8333, 0.1667, 0.3741], ["N", 0.1667, 0.6667, 0.3605], ["N", 0.3333, 1.0, 0.3605], ["N", 0.1667, 0.1667, 0.3605], ["N", 0.3333, 0.5, 0.3605], ["N", 0.5, 0.8333, 0.3605], ["N", 0.5, 0.3333, 0.3605], ["N", 0.6667, 0.6667, 0.3605], ["N", 0.8333, 1.0, 0.3605], ["N", 0.6667, 0.1667, 0.3605], ["N", 0.8333, 0.5, 0.3605], ["N", 0.0, 0.8333, 0.3605], ["N", 1.0, 0.3333, 0.3605], ["H", 0.3333, 1.0, 0.3389], ["H", 0.1667, 0.1667, 0.3389], ["H", 0.3333, 0.5, 0.3389], ["H", 0.5, 0.8333, 0.3389], ["H", 0.6667, 0.6667, 0.3389], ["H", 0.6667, 0.1667, 0.3389], ["H", 0.8333, 0.5, 0.3389], ["H", 0.0, 0.8333, 0.3389], ["H", 1.0, 0.3333, 0.3389], ["Ga", 0.005, 0.5054, 0.9996], ["Ga", 0.1781, 0.8433, 0.9998], ["Ga", 0.0092, 0.0041, 0.9952], ["Ga", 0.1685, 0.333, 0.0058], ["Ga", 0.335, 0.6705, 0.0001], ["Ga", 0.3507, 0.1778, 0.0002], ["Ga", 0.5064, 0.5071, 0.9976], ["Ga", 0.6695, 0.8438, 0.0042], ["Ga", 0.525, 0.0084, 0.9987], ["Ga", 0.6751, 0.3373, 0.9993], ["Ga", 0.8414, 0.6728, 0.9992], ["Ga", 0.8166, 0.1566, 0.9994], ["N", 0.1703, 0.6717, 0.0138], ["N", 0.3504, 0.0082, 0.0124], ["N", 0.1747, 0.1683, 0.0129], ["N", 0.3356, 0.5025, 0.0132], ["N", 0.5, 0.8338, 0.0149], ["N", 0.5123, 0.3459, 0.0133], ["N", 0.6724, 0.6748, 0.0126], ["N", 0.8445, 0.0046, 0.0136], ["N", 0.6706, 0.1769, 0.0166], ["N", 0.8393, 0.5053, 0.0135], ["N", 0.0087, 0.8409, 0.0126], ["N", 0.9964, 0.3294, 0.0114], ["Ga", 0.1668, 0.6678, 0.0548], ["Ga", 0.3365, 0.0011, 0.0541], ["Ga", 0.167, 0.1643, 0.0549], ["Ga", 0.3355, 0.5019, 0.0551], ["Ga", 0.4991, 0.8339, 0.0557], ["Ga", 0.5026, 0.3354, 0.0544], ["Ga", 0.6676, 0.6669, 0.0545], ["Ga", 0.8364, 0.0013, 0.055], ["Ga", 0.6663, 0.1679, 0.0561], ["Ga", 0.8333, 0.5002, 0.0545], ["Ga", 0.001, 0.8345, 0.054], ["Ga", 0.9973, 0.3326, 0.0547], ["N", 0.0, 0.5, 0.0685], ["N", 0.1667, 0.8333, 0.0685], ["N", 0.0, 0.0, 0.0685], ["N", 0.1667, 0.3333, 0.0685], ["N", 0.3333, 0.6667, 0.0685], ["N", 0.3333, 0.1667, 0.0685], ["N", 0.5, 0.5, 0.0685], ["N", 0.6667, 0.8333, 0.0685], ["N", 0.5, 0.0, 0.0685], ["N", 0.6667, 0.3333, 0.0685], ["N", 0.8333, 0.6667, 0.0685], ["N", 0.8333, 0.1667, 0.0685], ["Ga", 0.0, 0.5, 0.11], ["Ga", 0.1667, 0.8333, 0.11], ["Ga", 0.0, 0.0, 0.11], ["Ga", 0.1667, 0.3333, 0.11], ["Ga", 0.3333, 0.6667, 0.11], ["Ga", 0.3333, 0.1667, 0.11], ["Ga", 0.5, 0.5, 0.11], ["Ga", 0.6667, 0.8333, 0.11], ["Ga", 0.5, 0.0, 0.11], ["Ga", 0.6667, 0.3333, 0.11], ["Ga", 0.8333, 0.6667, 0.11], ["Ga", 0.8333, 0.1667, 0.11], ["N", 0.1667, 0.6667, 0.1235], ["N", 0.3333, 1.0, 0.1235], ["N", 0.1667, 0.1667, 0.1235], ["N", 0.3333, 0.5, 0.1235], ["N", 0.5, 0.8333, 0.1235], ["N", 0.5, 0.3333, 0.1235], ["N", 0.6667, 0.6667, 0.1235], ["N", 0.8333, 1.0, 0.1235], ["N", 0.6667, 0.1667, 0.1235], ["N", 0.8333, 0.5, 0.1235], ["N", 0.0, 0.8333, 0.1235], ["N", 1.0, 0.3333, 0.1235], ["Ga", 0.1667, 0.6667, 0.165], ["Ga", 0.3333, 1.0, 0.165], ["Ga", 0.1667, 0.1667, 0.165], ["Ga", 0.3333, 0.5, 0.165], ["Ga", 0.5, 0.8333, 0.165], ["Ga", 0.5, 0.3333, 0.165], ["Ga", 0.6667, 0.6667, 0.165], ["Ga", 0.8333, 1.0, 0.165], ["Ga", 0.6667, 0.1667, 0.165], ["Ga", 0.8333, 0.5, 0.165], ["Ga", 0.0, 0.8333, 0.165], ["Ga", 1.0, 0.3333, 0.165], ["N", 0.0, 0.5, 0.1785], ["N", 0.1667, 0.8333, 0.1785], ["N", 0.0, 0.0, 0.1785], ["N", 0.1667, 0.3333, 0.1785], ["N", 0.3333, 0.6667, 0.1785], ["N", 0.3333, 0.1667, 0.1785], ["N", 0.5, 0.5, 0.1785], ["N", 0.6667, 0.8333, 0.1785], ["N", 0.5, 0.0, 0.1785], ["N", 0.6667, 0.3333, 0.1785], ["N", 0.8333, 0.6667, 0.1785], ["N", 0.8333, 0.1667, 0.1785], ["Ga", 0.0, 0.5, 0.2199], ["Ga", 0.1667, 0.8333, 0.2199], ["Ga", 0.0, 0.0, 0.2199], ["Ga", 0.1667, 0.3333, 0.2199], ["Ga", 0.3333, 0.6667, 0.2199], ["Ga", 0.3333, 0.1667, 0.2199], ["Ga", 0.5, 0.5, 0.2199], ["Ga", 0.6667, 0.8333, 0.2199], ["Ga", 0.5, 0.0, 0.2199], ["Ga", 0.6667, 0.3333, 0.2199], ["Ga", 0.8333, 0.6667, 0.2199], ["Ga", 0.8333, 0.1667, 0.2199], ["N", 0.1667, 0.6667, 0.2335], ["N", 0.3333, 1.0, 0.2335], ["N", 0.1667, 0.1667, 0.2335], ["N", 0.3333, 0.5, 0.2335], ["N", 0.5, 0.8333, 0.2335], ["N", 0.5, 0.3333, 0.2335], ["N", 0.6667, 0.6667, 0.2335], ["N", 0.8333, 1.0, 0.2335], ["N", 0.6667, 0.1667, 0.2335], ["N", 0.8333, 0.5, 0.2335], ["N", 0.0, 0.8333, 0.2335], ["N", 1.0, 0.3333, 0.2335], ["H", 0.3333, 1.0, 0.2551], ["H", 0.1667, 0.1667, 0.2551], ["H", 0.3333, 0.5, 0.2551], ["H", 0.5, 0.8333, 0.2551], ["H", 0.6667, 0.6667, 0.2551], ["H", 0.6667, 0.1667, 0.2551], ["H", 0.8333, 0.5, 0.2551], ["H", 0.0, 0.8333, 0.2551], ["H", 1.0, 0.3333, 0.2551], ["O", 0.9653, 0.3946, 0.8486], ["O", 0.1476, 0.809, 0.6369], ["Sc", 0.6987, 0.4149, 0.8792], ["O", 0.4975, 0.372, 0.8729], ["N", 0.0539, 0.8567, 0.7405], ["Tm", 0.3948, 0.1238, 0.8786], ["Sc", 0.9161, 0.6338, 0.7566], ["O", 0.5109, 0.7496, 0.8703], ["N", 0.238, 0.6309, 0.7471], ["O", 0.7953, 0.4729, 0.6784], ["Sc", 0.844, 0.4868, 0.9394], ["N", 0.4909, 0.838, 0.6836], ["O", 0.236, 0.9097, 0.8866], ["N", 0.8361, 0.0999, 0.913], ["Sc", 0.4342, 0.7147, 0.7202], ["Sc", 0.6269, 0.1128, 0.8313], ["Sc", 0.4871, 0.3548, 0.8289], ["Sc", 0.6476, 0.4741, 0.6495], ["O", 0.6824, 0.8003, 0.9258], ["O", 0.9904, 0.0008, 0.6322], ["O", 0.1226, 0.628, 0.6823], ["O", 0.2533, 0.6545, 0.9062], ["O", 0.8444, 0.0204, 0.7483], ["O", 0.841, 0.3629, 0.9028], ["O", 0.8321, 0.9882, 0.6843], ["N", 0.0348, 0.8533, 0.827], ["Sc", 0.8101, 0.3117, 0.6587], ["N", 0.6756, 0.182, 0.6925], ["Sc", 0.0382, 0.8083, 0.8701], ["N", 0.7173, 0.4611, 0.7511], ["Tm", 0.6301, 0.3586, 0.7104], ["N", 0.4859, 0.9168, 0.7426], ["Tm", 0.8388, 0.1569, 0.7119], ["O", 0.9786, 0.4847, 0.6341], ["Sc", 0.6438, 0.9729, 0.6552], ["N", 0.3019, 0.5264, 0.6918], ["Tm", 0.1541, 0.2352, 0.8274], ["O", 0.5008, 0.518, 0.9596], ["O", 0.1234, 0.3829, 0.7972], ["Tm", 0.4727, 0.6306, 0.6587], ["O", 0.2019, 0.8677, 0.961], ["Sc", 0.2104, 0.0409, 0.9418], ["O", 0.6869, 0.1147, 0.7919], ["Sc", 0.0348, 0.0904, 0.9036], ["Sc", 0.0756, 0.5261, 0.8183], ["Sc", 0.6681, 0.1553, 0.9275], ["N", 0.2137, 0.3245, 0.7439], ["Tm", 0.3114, 0.2021, 0.7645], ["N", 0.833, 0.735, 0.7782], ["O", 0.8166, 0.1517, 0.6345], ["Sc", 0.475, 0.3606, 0.9305], ["O", 0.0204, 0.5216, 0.961], ["O", 0.4093, 0.2158, 0.7247], ["Tm", 0.2601, 0.842, 0.748], ["Sc", 0.6709, 0.9256, 0.8887], ["O", 0.5371, 0.9704, 0.9058], ["O", 0.095, 0.1185, 0.7876], ["O", 0.4724, 0.9643, 0.6346], ["O", 0.3794, 0.4616, 0.9126], ["Sc", 0.141, 0.4789, 0.6565], ["O", 0.9254, 0.3215, 0.7456], ["N", 0.8178, 0.6561, 0.6342], ["O", 0.8756, 0.5992, 0.8631], ["Tm", 0.1242, 0.9526, 0.698], ["Sc", 0.9669, 0.6451, 0.6604], ["Tm", 0.6269, 0.9027, 0.7713], ["Sc", 0.3461, 0.8075, 0.8733], ["Sc", 0.0309, 0.2299, 0.7644], ["O", 0.5345, 0.4558, 0.6856], ["N", 0.2573, 0.1703, 0.9075], ["N", 0.308, 0.1624, 0.8356], ["N", 0.5992, 0.7082, 0.7417], ["O", 0.1532, 0.1476, 0.6839], ["N", 0.0097, 0.0153, 0.9547], ["Tm", 0.7867, 0.3345, 0.7755], ["Sc", 0.8575, 0.6509, 0.8199], ["O", 0.8413, 0.656, 0.9611], ["O", 0.7427, 0.0661, 0.8558], ["O", 0.1465, 0.3248, 0.633], ["N", 0.1784, 0.6881, 0.8477], ["O", 0.288, 0.9117, 0.6984], ["Tm", 0.4495, 0.6551, 0.9289], ["Sc", 0.123, 0.4849, 0.7157], ["O", 0.999, 0.6646, 0.9151], ["N", 0.653, 0.8147, 0.6357], ["O", 0.3132, 0.6476, 0.6345], ["O", 0.4378, 0.3945, 0.7855], ["Sc", 0.2998, 0.345, 0.8804], ["N", 0.9296, 0.5405, 0.7943], ["Sc", 0.8052, 0.9837, 0.9472], ["O", 0.4909, 0.7057, 0.798], ["Sc", 0.6295, 0.5818, 0.772], ["O", 0.6404, 0.5746, 0.8235], ["O", 0.9227, 0.7879, 0.6861], ["O", 0.4346, 0.9838, 0.8451], ["Sc", 0.8387, 0.8389, 0.6522], ["O", 0.6974, 0.5207, 0.9152], ["O", 0.3676, 0.1982, 0.9618], ["Sc", 0.8248, 0.7253, 0.9228], ["Sc", 0.255, 0.9579, 0.824], ["Tm", 0.0443, 0.5494, 0.8819], ["O", 0.6584, 0.3168, 0.6317], ["Tm", 0.314, 0.5149, 0.774], ["Sc", 0.4949, 0.0092, 0.7058], ["O", 0.6992, 0.3167, 0.961], ["N", 0.0791, 0.2274, 0.8715], ["O", 0.6374, 0.2945, 0.8393], ["O", 0.26, 0.9809, 0.7823], ["Sc", 0.0298, 0.9137, 0.7836], ["Sc", 0.8967, 0.2318, 0.8754], ["Sc", 0.1717, 0.6951, 0.9408], ["Tm", 0.3154, 0.3346, 0.7017], ["Sc", 0.0128, 0.1626, 0.6583], ["O", 0.4889, 0.4874, 0.6304], ["Sc", 0.3062, 0.8084, 0.6605], ["Sc", 0.5037, 0.6373, 0.8357], ["N", 0.9898, 0.3149, 0.6828], ["Tm", 0.8201, 0.8375, 0.7264], ["O", 0.336, 0.6857, 0.9619], ["O", 0.3424, 0.4401, 0.8386], ["O", 0.5611, 0.2374, 0.9089], ["O", 0.9375, 0.8836, 0.894], ["N", 0.6725, 0.0324, 0.9699]]}, "definitions": "The barrier for holes is the channel's valence edge less the insulator's, and that for electrons is the insulator's conduction edge less the channel's. By our own rule, the glass's valence edge passes over one filled level for every 20 anions, which in oxides usually puts it 0.2 to 0.7 eV under the highest, and with nitrogen can put it further. Its conduction edge passes over up to as many empty levels that are spread over fewer than ten atoms.", "run_times": ["r²SCAN and HSE06 on the channel's crystal in our DFT code (4 atoms): 11 s on 16 vCPUs (Intel Xeon).", "melt, quench and vibrations of the glass with PET-MAD, 6 runs (106 atoms): 1,548 to 1,839 s each on 4 vCPUs (AMD EPYC).", "r²SCAN relaxation of the glass in our DFT code, 6 runs (106 atoms): 360 to 896 s each on 16 vCPUs (Intel Xeon).", "levels of the glass in our DFT code, once with HSE06 and twice with dielectric-dependent PBE0, 6 runs (106 atoms): 479 to 901 s each on 16 vCPUs (Intel Xeon).", "melt and quench of the insulator on the channel with PET-MAD, 10 runs (291 atoms): 1,025 to 1,827 s each on 16 vCPUs (AMD EPYC).", "r²SCAN relaxation of the stack in our DFT code, 10 runs (381 atoms): 615 to 1,310 s each on 16 vCPUs (Intel Xeon)."]}